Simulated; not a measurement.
{"material": "amorphous SiO₂/largely crystalline HfO₂ with an oxide layer of 50% Gd and 50% Sc, at 3.6×10¹⁴ cations/cm²", "family": "thinner and thicker dipole layers between amorphous silica and largely crystalline hafnia", "design": {"dopant": "Gd", "codopant": "Sc", "share": 50, "cations": 4}, "added_cations_1e14_per_cm2": {"Gd": 1.81, "Sc": 1.81}, "method": "Learned potentials made this structure. NEP89 quenched the two films, and PET-MAD relaxed them, and then, with every mass set to 25 u, melted the middle of the stack at 5000 K, held it at 3200 K for 4.5 ps, cooled it to 1400 K in 9 ps and then to 100 K, and relaxed it. r²SCAN in VASP at 420 eV (PAW, Γ point, dipole correction) then relaxed it for up to 12 steps, towards 0.12 eV/Å. Atoms tagged 0 stayed where the potentials put them, and those tagged 2 moved as one body. A threshold shift is the vacuum step of a blank, which is the same stack with a layer of HfO₂, less this stack's. The learned potential is poor for open 4f shells, so it melted Y in place of Gd, and only the DFT relaxation tells the two apart. There Gd is trivalent, with its 4f electrons held in the core, so their levels are left out of the gap. Our DFT code has no PAW file of Eu, Gd or Yb with 4f in the core, so VASP calculated these cells. The undoped ones are our DFT code's. The blank's layer has as many cations as this one. What HSE06 adds to the blank is taken from a blank with eight. No cell was tested for whether bonds still join the silica to the hafnia.", "check_against_measurements": "At this dose the method failed its check. With La, Al and Y, mean shifts from the blank were 0.165 V off, where predicting no shift gives 0.166, though the three came out in the measured order. From the stack with no layer, which wasn't the check's zero, they were 0.05 V off. The measured values were interpolated or scaled from other doses, and the other elements and quantities are unchecked at this one. Measured with Gd alone, in other stacks: about −0.35 V from a cap of unknown dose, though +0.11 V without the gate's silicon overlayer (Caraveo-Frescas et al., Applied Physics Letters, 2012). Measured with Sc alone, in other stacks: −0.05 V for a whole film of its oxide, with fixed charge taken out (Adachi et al., ECS Transactions 11(4), 157, 2007).", "limits": "There is no silicon channel, gate metal or fixed charge, and the layer was put at the interface by hand. The potentials have no explicit long-range electrostatics. PET-MAD's energies favour large dipoles more than r²SCAN's do, so it probably exaggerates differences between layers. The slab's free faces can set its gap. The melt's height is fixed by an assumed volume for each oxide, which the added thickness mostly repeats.", "note": "This is one small glass. Its step scatters from glass to glass by 0.6 to 1.2 V, depending on the layer, so only the mean of many is a prediction. A state's shares are of its weight inside VASP's PAW spheres, and another division would give other shares.", "zero_of_the_shifts": "The blank only adds HfO₂ to HfO₂, which should shift nothing, yet its vacuum step lies 0.21 ± 0.05 V from that of the stack with no layer, for an unknown cause. So the zero of these shifts is unsure by about that much, and those from the blank were mostly more negative than the measured ones. This layer's mean shift is negative from the blank and positive from the stack with no layer, so the calculation doesn't show which way it moves a threshold.", "threshold_shift_of_all_cells_V": {"mean": -0.132, "standard_error": 0.083, "cells": 128, "mean_from_the_stack_with_no_layer": 0.081}, "r2SCAN": {"vacuum_step_hafnia_less_silica_eV": -0.654, "slab_gap_eV": 3.695, "highest_filled_state_shares": {"Si": 0.0, "O": 0.93, "Hf": 0.07, "Sc": 0.0, "Gd": 0.0}, "lowest_empty_state_shares": {"Si": 0.0, "O": 0.12, "Hf": 0.85, "Sc": 0.02, "Gd": 0.0}, "threshold_shift_V": -0.68, "largest_force_left_eV_per_angstrom": 0.835, "dopants": {"Gd": {"effective_coordination_number": 5.18, "oxygen_bond_angstrom": 2.275, "share_of_its_oxygens_on_Si": 0.75, "share_of_its_oxygens_on_Hf": 0.5}, "Sc": {"effective_coordination_number": 4.75, "oxygen_bond_angstrom": 2.068, "share_of_its_oxygens_on_Si": 0.4, "share_of_its_oxygens_on_Hf": 0.6}}, "Si_O_Si_bridges": 40, "oxygens_on_one_Si": 16, "O_O_bonds": 0}, "structure_from_the_learned_potentials": {"cell_angstrom": [10.5, 10.5, 28.0], "elements": "Si O O Si Si O O O O Si O O O Si O Si O Si O O O O Si O Si Si Si Si O O Si O O O Si Si Si Si O O O O Si O O O Si O O O O O O O O Si O O O O O O O O O Si O Si O Si O Si O O O Hf O O Hf O Hf Hf Hf O O Hf Hf O Hf O O O Hf O Hf O O O O O Hf Hf O O Hf O Hf O O O O O O Hf Hf O O Hf O O O O O Hf O Hf O O O Hf O Hf O O O Hf Hf O O Hf O O O O O Sc Gd O Gd O O O O Sc", "tags": "0111101011101010110111000111001100110100100001010011111111011110001000012122112121212112222112111121222122111121111221221211222222122112121121211111111111", "positions_angstrom": [[6.169, 8.598, 8.574], [0.882, 0.086, 11.481], [9.602, 3.122, 9.853], [9.926, 10.066, 10.982], [5.697, 2.303, 11.384], [3.147, 6.063, 6.815], [2.451, 4.985, 10.998], [7.966, 6.501, 6.071], [5.365, 8.012, 9.849], [9.447, 6.306, 11.815], [5.782, 1.743, 12.923], [3.481, 0.656, 8.234], [3.258, 6.572, 14.044], [1.668, 5.991, 7.505], [4.984, 6.376, 11.917], [1.436, 3.488, 6.206], [5.19, 8.978, 12.207], [1.665, 1.02, 12.551], [7.749, 8.847, 8.765], [10.457, 4.172, 17.052], [5.28, 1.146, 10.275], [0.442, 6.02, 15.284], [9.06, 3.06, 6.551], [9.16, 4.525, 7.196], [2.323, 1.757, 8.422], [8.718, 3.284, 11.211], [4.722, 6.025, 13.508], [1.934, 6.473, 10.607], [2.502, 4.258, 5.193], [5.231, 5.897, 5.415], [8.903, 7.93, 9.445], [7.14, 2.97, 11.01], [0.892, 1.212, 8.944], [1.892, 6.64, 8.985], [4.572, 7.803, 11.247], [9.888, 2.21, 13.926], [6.396, 6.218, 6.559], [5.508, 5.057, 17.955], [6.425, 4.864, 7.496], [9.197, 1.808, 7.585], [9.046, 6.75, 13.338], [5.918, 7.503, 7.414], [6.14, 3.351, 6.919], [2.119, 2.193, 6.87], [5.834, 2.175, 7.989], [2.844, 2.925, 9.396], [3.899, 4.96, 5.842], [5.775, 7.105, 14.175], [10.445, 3.09, 5.611], [4.702, 3.563, 6.17], [2.354, 4.594, 15.894], [2.992, 0.389, 13.149], [0.474, 6.579, 11.354], [8.943, 4.811, 11.639], [2.95, 7.668, 11.064], [2.933, 3.444, 10.932], [5.104, 4.535, 13.877], [9.143, 0.66, 10.046], [7.493, 2.953, 6.036], [0.107, 3.597, 14.441], [8.417, 7.222, 10.877], [10.157, 8.839, 9.891], [6.054, 3.913, 19.007], [9.209, 6.753, 8.403], [0.376, 6.528, 6.584], [5.028, 0.92, 8.653], [8.957, 9.652, 12.178], [9.854, 1.72, 9.067], [5.696, 10.062, 8.153], [9.309, 6.097, 6.954], [1.32, 4.409, 7.566], [0.741, 4.421, 15.639], [7.384, 10.08, 20.99], [9.307, 6.703, 17.855], [2.131, 2.345, 22.755], [5.635, 3.716, 21.28], [4.134, 7.442, 16.618], [1.716, 8.801, 16.185], [3.886, 6.3, 22.383], [6.691, 9.839, 14.445], [2.134, 3.715, 21.282], [5.771, 8.398, 15.671], [9.134, 8.966, 21.282], [6.677, 1.69, 16.776], [5.637, 5.154, 22.806], [7.416, 2.364, 18.664], [0.127, 5.378, 18.668], [7.383, 7.554, 20.798], [0.386, 6.301, 22.383], [0.382, 7.553, 20.798], [9.134, 7.596, 22.756], [6.539, 6.282, 17.785], [2.349, 6.931, 15.758], [5.636, 10.405, 22.805], [0.314, 2.105, 18.418], [4.017, 5.529, 18.436], [0.649, 1.191, 13.837], [9.255, 3.691, 19.179], [2.132, 7.595, 22.758], [9.677, 9.451, 16.51], [2.134, 8.965, 21.284], [7.386, 6.301, 22.382], [3.879, 7.553, 20.799], [7.863, 4.658, 15.368], [0.385, 1.052, 22.38], [0.384, 10.079, 20.992], [0.261, 8.701, 17.946], [5.566, 8.512, 19.175], [3.642, 9.772, 17.952], [8.685, 1.741, 14.87], [0.381, 2.303, 20.796], [4.4, 10.049, 15.521], [1.579, 2.193, 16.795], [2.474, 0.202, 16.633], [7.465, 7.889, 18.607], [9.134, 10.404, 22.806], [3.878, 2.303, 20.797], [3.162, 3.537, 17.415], [0.386, 4.83, 20.993], [2.135, 10.404, 22.806], [3.936, 1.71, 17.141], [5.632, 2.346, 22.751], [2.002, 8.551, 19.249], [3.681, 7.721, 18.675], [2.137, 5.153, 22.807], [3.885, 1.052, 22.381], [9.132, 2.346, 22.752], [3.885, 4.829, 20.992], [5.632, 7.596, 22.754], [9.135, 3.717, 21.28], [6.833, 9.395, 17.226], [7.385, 1.052, 22.379], [3.884, 10.079, 20.992], [9.035, 1.396, 17.891], [1.497, 6.588, 17.778], [5.634, 8.967, 21.281], [5.341, 0.304, 17.681], [7.38, 2.305, 20.795], [6.082, 1.033, 19.245], [8.859, 6.255, 15.39], [9.136, 5.155, 22.806], [9.107, 8.936, 19.166], [7.386, 4.832, 20.99], [5.089, 4.139, 16.668], [1.016, 0.187, 18.144], [8.269, 0.212, 16.12], [7.457, 8.409, 12.965], [4.499, 3.392, 11.313], [6.39, 3.212, 14.943], [7.736, 7.77, 15.531], [1.77, 3.753, 18.981], [9.31, 2.413, 12.431], [2.003, 2.486, 11.867], [4.866, 0.022, 13.5]]}, "structure_after_r2SCAN": {"cell_angstrom": [10.5, 10.5, 28.0], "elements": "Si O O Si Si O O O O Si O O O Si O Si O Si O O O O Si O Si Si Si Si O O Si O O O Si Si Si Si O O O O Si O O O Si O O O O O O O O Si O O O O O O O O O Si O Si O Si O Si O O O Hf O O Hf O Hf Hf Hf O O Hf Hf O Hf O O O Hf O Hf O O O O O Hf Hf O O Hf O Hf O O O O O O Hf Hf O O Hf O O O O O Hf O Hf O O O Hf O Hf O O O Hf Hf O O Hf O O O O O Sc Gd O Gd O O O O Sc", "tags": "0111101011101010110111000111001100110100100001010011111111011110001000012122112121212112222112111121222122111121111221221211222222122112121121211111111111", "positions_angstrom": [[6.169, 8.598, 8.574], [1.023, 0.028, 11.386], [9.632, 3.145, 9.816], [10.04, 10.052, 10.926], [5.748, 2.355, 11.321], [3.147, 6.063, 6.815], [2.448, 4.975, 10.987], [7.966, 6.501, 6.071], [5.358, 8.043, 9.834], [9.478, 6.345, 11.87], [5.916, 1.752, 12.83], [3.481, 0.656, 8.234], [3.494, 6.527, 13.927], [1.668, 5.991, 7.505], [5.143, 6.412, 11.823], [1.436, 3.488, 6.206], [5.146, 9.009, 12.165], [1.741, 0.989, 12.482], [7.749, 8.847, 8.765], [10.697, 4.117, 16.836], [5.303, 1.157, 10.266], [0.593, 6.018, 15.067], [9.06, 3.06, 6.551], [9.16, 4.525, 7.196], [2.323, 1.757, 8.422], [8.728, 3.346, 11.15], [4.968, 6.014, 13.416], [1.933, 6.462, 10.608], [2.502, 4.258, 5.193], [5.231, 5.897, 5.415], [8.939, 7.949, 9.415], [7.153, 3.06, 10.886], [0.892, 1.212, 8.944], [1.892, 6.64, 8.985], [4.572, 7.811, 11.222], [9.95, 2.211, 13.797], [6.396, 6.218, 6.559], [5.633, 4.918, 17.88], [6.425, 4.864, 7.496], [9.197, 1.808, 7.585], [9.014, 6.819, 13.366], [5.918, 7.503, 7.414], [6.14, 3.351, 6.919], [2.119, 2.193, 6.87], [5.834, 2.175, 7.989], [2.87, 2.941, 9.358], [3.899, 4.96, 5.842], [6.014, 7.115, 14.071], [10.445, 3.09, 5.611], [4.702, 3.563, 6.17], [2.519, 4.537, 15.616], [3.061, 0.42, 13.162], [0.504, 6.614, 11.4], [8.985, 4.851, 11.635], [2.967, 7.634, 11.068], [2.959, 3.448, 10.896], [5.423, 4.537, 13.718], [9.183, 0.653, 10.056], [7.493, 2.953, 6.036], [0.245, 3.582, 14.21], [8.479, 7.237, 10.85], [10.218, 8.847, 9.799], [6.153, 3.712, 18.868], [9.209, 6.753, 8.403], [0.376, 6.528, 6.584], [5.028, 0.92, 8.653], [9.099, 9.622, 12.125], [9.854, 1.72, 9.067], [5.696, 10.062, 8.153], [9.309, 6.097, 6.954], [1.32, 4.409, 7.566], [0.899, 4.417, 15.391], [7.627, 9.974, 20.762], [9.501, 6.509, 17.573], [2.374, 2.239, 22.528], [5.878, 3.61, 21.053], [4.302, 7.378, 16.444], [1.913, 8.768, 15.992], [4.129, 6.194, 22.156], [6.868, 9.745, 14.34], [2.377, 3.609, 21.055], [5.882, 8.414, 15.56], [9.376, 8.86, 21.055], [6.854, 1.68, 16.677], [5.88, 5.048, 22.579], [7.635, 2.282, 18.505], [0.352, 5.278, 18.472], [7.626, 7.448, 20.571], [0.629, 6.195, 22.156], [0.624, 7.447, 20.571], [9.377, 7.49, 22.529], [6.68, 6.105, 17.96], [2.503, 6.9, 15.59], [5.879, 10.298, 22.578], [0.519, 2.032, 18.205], [4.105, 5.401, 18.231], [0.648, 1.135, 13.688], [9.494, 3.587, 18.957], [2.374, 7.488, 22.531], [9.806, 9.248, 16.308], [2.376, 8.859, 21.057], [7.629, 6.195, 22.155], [4.122, 7.447, 20.572], [8.128, 4.617, 15.358], [0.627, 0.946, 22.153], [0.627, 9.973, 20.765], [0.504, 8.661, 17.766], [5.798, 8.456, 18.945], [3.842, 9.709, 17.76], [8.796, 1.761, 14.804], [0.623, 2.197, 20.569], [4.529, 10.081, 15.383], [1.749, 2.101, 16.574], [2.681, 0.16, 16.437], [7.662, 7.833, 18.249], [9.377, 10.298, 22.579], [4.121, 2.197, 20.57], [3.309, 3.526, 17.166], [0.629, 4.724, 20.766], [2.378, 10.297, 22.579], [4.086, 1.7, 17.005], [5.874, 2.24, 22.524], [2.243, 8.456, 19.033], [3.936, 7.663, 18.486], [2.38, 5.047, 22.58], [4.128, 0.946, 22.154], [9.374, 2.24, 22.525], [4.128, 4.723, 20.765], [5.875, 7.49, 22.527], [9.378, 3.611, 21.053], [6.96, 9.509, 17.062], [7.628, 0.946, 22.152], [4.126, 9.973, 20.765], [9.245, 1.285, 17.721], [1.666, 6.525, 17.548], [5.877, 8.861, 21.054], [5.486, 0.335, 17.58], [7.623, 2.199, 20.568], [6.318, 0.951, 19.122], [9.012, 6.256, 15.514], [9.378, 5.048, 22.579], [9.344, 8.769, 18.942], [7.628, 4.726, 20.763], [5.274, 4.092, 16.507], [1.196, 0.105, 17.937], [8.464, 0.158, 16.042], [7.447, 8.435, 12.704], [4.522, 3.411, 11.28], [6.65, 3.151, 14.84], [7.637, 7.505, 16.031], [1.956, 3.674, 18.749], [9.262, 2.418, 12.35], [2.046, 2.457, 11.804], [4.962, 0.068, 13.44]]}, "run_times": ["melt and quench of 2 cells with the learned potential PET-MAD, 64 runs (154 atoms): 2,725 to 5,747 s each on 4 vCPUs (AMD EPYC, Intel Xeon).", "r²SCAN relaxation in VASP, 128 runs (154 atoms): 889 to 4,118 s each on 16 vCPUs (AMD EPYC, Intel Xeon).", "HSE06 single point in VASP, 4 runs (154 atoms): 1,072 to 1,148 s each on 16 vCPUs (AMD EPYC, Intel Xeon)."]}